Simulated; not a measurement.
{"formula": "CsCo2S2", "space_group": "I4/mmm", "property": "magnetocrystalline anisotropy and orbital moments", "method": {"name": "r²SCAN with spin–orbit coupling, in the projected form, by second variation, summed by tetrahedra", "program": "dft", "known_error": "On 20 ferromagnetic metals in our tests, given their measured structures and orders, it had the measured easy direction for 16 and the anisotropy constant within a factor of two for 10, but another order can reverse its sign. r²SCAN has no unique form for spins that can tilt. On 60 random magnets with small cells, in the DFT code but with smearing, older PAW data and coarser k-meshes, the spin–orbit part in its multicollinear form, which we trust less, differed from the projected form's by a median of 21%, and had the other sign for 6. In the projected form, second variation came within 10% of self-consistent runs for 56 of the 58 of those that had both."}, "notes": ["The anisotropy is for 0 K, and includes the dipolar energy. We haven't tested the orbital moments against measurements.", "The remaining notes are on the crystal's structure and ground state.", "r²SCAN can give a metal moments that are too large, or that the real one lacks, and can choose the wrong order.", "r²SCAN puts the magnetic metals Cr, Fe and Co too low in energy beside many of their compounds, so this crystal's energy above the hull may be too high."], "caution": "The crystal's structure or ground state is in some doubt; see the notes after the results.", "structure": {"cell": {"a": 3.752, "c": 14.771}, "sites": [["Cs", "2a", 0, 0, 0], ["Co", "4d", 0, 0.5, 0.25], ["S", "4e", 0, 0, 0.3442]], "relaxed_in": "r²SCAN", "starting_structure": "a calculated one from the Materials Project"}, "values": {"anisotropy_constant_MJ_per_m3": -1.01, "anisotropy_energy_meV_per_magnetic_atom": -0.33, "easy_plane_at_right_angles_to": "c", "direction_is_clear_of_the_k_point_error": true, "orbital_moments_μB": {"spins along c": {"Co": 0.084}, "spins along a": {"Co": 0.097}}}, "ground_state": {"method": "r²SCAN", "program": "dft", "energy_above_hull_meV_per_atom": 46, "magnetic_order": "antiferromagnetic", "kind_of_order_is_decided_in_this_method": false}, "notes_on_the_results": {"notes": ["In the calculated order, spins are parallel out to 5.93 Å, and opposed in all of the Co–Co pairs at 7.39 Å and in none at 7.50 Å. The real crystal's pattern can be another.", "Spin–orbit coupling is added to the collinear state by second variation. In r²SCAN the spin moments within atomic spheres are Co ±2.22, S ±0.20 μB.", "The spins lie in the plane at right angles to c. Along c they cost 0.329 meV per magnetic atom more, so K = −1.01 MJ/m³, to within about 0.03 from the k-points and how they are summed.", "In meV per magnetic atom, the energy along a less that along c is made of −0.234 from spin–orbit coupling in second variation with smearing, +0.003 from removing the smearing and −0.098 from the dipolar fields between the atoms (without a sample's shape). Half the change in each element's spin–orbit energy is Cs −0.012, Co −0.234, S +0.022. That splits what two elements cause together equally between them, and would add up to the first part if second order were exact.", "Orbital moments are means over a site's atoms, projected on orthogonalised (Löwdin) atomic orbitals, in second variation, and positive where parallel to the atom's spin.", "The dipolar part is summed over the spin density of the run without spin–orbit coupling. It leaves out each atom's field on itself, taking an atom to be all the points that lie nearest to it. With touching spheres as the atoms, it would be −0.097 meV per magnetic atom, in place of −0.098.", "In its projected form, r²SCAN sees the spin density only along the direction that is being tested, so a tilt of the spins away from that direction has no exchange field.", "The finest k-mesh has 1,600 points. The directions' energies are summed on it by tetrahedra, which have no smearing but converge more slowly with the k-mesh. The density, the spin and orbital moments and the elements' shares have a Gaussian smearing of 0.1 eV. The PAW data and the cutoff, of 561 eV, are the defaults of the DFT code.", "The remaining notes are on the crystal's structure and ground state.", "The magnetic order is undecided, since the lowest states are too close to rank with confidence.", "The Co ions lie on a symmetry axis and, by a rough count from the net moment, may have their d level partly filled, and no run started from a Jahn–Teller distortion that alternates from ion to ion. So r²SCAN could have missed a gap that needs such a distortion, or an order of the orbitals or charges."]}, "run_times": {"this_property": ["r²SCAN single point (10 atoms, 200 k-points, spin-polarised): 42 s on 4 vCPUs (Intel Xeon).", "NumPy and SciPy, dipolar sum over the spin density: 11 s on 4 vCPUs (Intel Xeon).", "r²SCAN single point with force-theorem magnetic anisotropy, continued from the converged state (10 atoms, 200 k-points, 1,600-point k-mesh for the non-self-consistent bands, spin-polarised): 8.2 min on 4 vCPUs (Intel Xeon).", "Together these used 36 vCPU-minutes."]}}